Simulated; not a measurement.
{"formula": "Na3Ce2(CO3)4F", "space_group": "P6_3/mmc", "property": "band gap and magnetic moments under pressure", "method": {"name": "r²SCAN+U (U = 1 eV on Ce), from cells of slightly less and more volume with the shape and atoms relaxed, at 0 K", "program": "dft", "known_error": "In our tests of r²SCAN on nine mostly stiff crystals without moments, the gap's dE/d ln V was on average 1.0 eV from the measured one and its dE/dP 7 meV per GPa, though a soft crystal's error per GPa can be many times that, and those tests say nothing of a magnet's slopes."}, "notes": ["The remaining notes are on the crystal's structure and ground state.", "In our tests on UO₂, CeO₂ and CeF₃, the gap in r²SCAN+U was about 1 to 3 eV too narrow (against the measured gaps in Chen and Kaltsoyannis, J. Phys. Chem. C 126, 11426, 2022; Lukens et al., Chemical Science, 2023; and Itoh et al., Journal of Luminescence, 2009).", "r²SCAN+U can choose the wrong magnetic order, or give one to a crystal that really has none."], "caution": "Some of these results are doubtful; see the notes after them.", "values": {"gap_slope_with_pressure_meV_per_GPa": -6.4, "gap_slope_with_log_volume_eV": 0.53, "least_direct_gap_slope_with_log_volume_eV": 0.53, "log_moment_slope_with_log_volume": 0.03, "hydrostatic_bulk_modulus_GPa": 82.9}, "structure": {"cell": {"a": 5.076, "c": 22.643}, "sites": [["Na", "2b", 0, 0, 0.25], ["Na", "4f", "1/3", "2/3", 0.5237], ["Ce", "4f", "1/3", "2/3", 0.1449], ["C", "4e", 0, 0, 0.0626], ["C", "4f", "1/3", "2/3", 0.6765], ["O", "12k", 0.1463, 0.2926, 0.0617], ["O", "12k", 0.1876, 0.3752, 0.6752], ["F", "2c", "1/3", "2/3", 0.25]], "relaxed_in": "r²SCAN+U (U = 1 eV on Ce)", "starting_structure": "a calculated one from the Materials Project"}, "ground_state": {"method": "r²SCAN+U", "program": "dft", "energy_above_hull_meV_per_atom": 3, "band_gap_eV": 1.94, "magnetic_order": "ferromagnetic", "kind_of_order_is_decided_in_this_method": false}, "notes_on_the_results": {"notes": ["With 2% less and more volume (steps of 0.02 in ln V), and the shape and atoms relaxed, in the same magnetic order, the pressure changes by +1.75 and −1.57 GPa, which is a bulk modulus of 82.9 GPa. Each 1% of volume changes a by 0.27% and c by 0.46%.", "The r²SCAN+U gap changes by −11 meV when squeezed and by +10 meV when stretched, so dE/d ln V is 0.53 eV and dE/dP is −6.4 meV per GPa.", "The gap stays direct, so the least direct gap has nearly the same slope.", "The integral of the spin density's size, which is 0.10 μB per atom, changes by −0.05% when squeezed and by +0.05% when stretched, so d ln m/d ln V is 0.03. The net moment doesn't change.", "A slope of under 1 eV in the volume is within the method's error, so even its sign is unsure.", "The remaining notes are on the crystal's structure and ground state.", "The magnetic order is undecided, since the lowest states are too close to rank with confidence."]}, "run_times": {"this_property": ["r²SCAN+U relaxation in a fixed cell, 5 runs (44 atoms, 128 k-points, spin-polarised): from 3.8 min (5 steps) to 8.0 min (9 steps) on 16 vCPUs (AMD EPYC), summing to 26 min.", "r²SCAN+U single point with band energies, 3 runs (44 atoms, 128 k-points, bands at 14 k-points, spin-polarised): 79 s to 1.7 min each on 16 vCPUs (AMD EPYC), summing to 4.4 min.", "Together these used 8.2 vCPU-hours."]}}